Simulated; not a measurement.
{"material": "amorphous In₇₃Ga₁₀Zn₉Sn₈ oxide", "family": "amorphous oxide semiconductors", "design": {"base": "In", "second": "Ga", "second_percent": 10, "third": "Sn", "third_percent": 8, "fourth": "Zn", "fourth_percent": 9}, "nominal_atomic_percent": {"Ga": 4.01, "In": 29.26, "O": 59.92, "Sn": 3.21, "Zn": 3.61}, "method": "The learned potential PET-MAD-S 1.6 cooled 6 melts of about 102 atoms (starting temperature 3000 to 3500 K) at 67 to 210 K/ps, with its pressure corrected to DFT's, to 45% of their starting temperature, and then to 300 K in a few ps. r²SCAN+rVV10 then relaxed each glass's atoms and volume at 0 K. Springs kept the hot anions from pairing. So fast a quench leaves more disorder than a real glass has, and the composition may really crystallise or unmix. VASP then calculated the cells in r²SCAN+rVV10 at one k-point, without spin. A cell counts as relaxed if no force is over 0.15 eV/Å. A learned potential proposes how the ions follow a strain or a field, and directions in which it slides are pinned. That can leave one cell's modulus a fifth too high. The moduli are Voigt's averages, an upper bound. Neighbours are counted within 1.32 times the cation's usual distance to its three nearest anions, and their means are over the cations. The mean bond length averages each kind of bond's median. The formation energy is from the elements' crystals and molecules, whose runs had their own cutoff and k-meshes, with no correction. The electrons' responses are plain r²SCAN's. ε∞ is from our DFT code, by perturbation theory on a 3×3×3 mesh, with the cells as VASP had relaxed them. The ions' part of κ is VASP's, with Born charges from a finite field at one k-point. The spectrum is VASP's, of independent electrons on a 3×3×3 mesh, with the empty bands raised by HSE06's shift. Tauc's line is fitted where α is 30,000 to 200,000 per cm, and no gap is given where it ends well below the cells' lowest transitions. The index is at 633 nm, from our DFT code's ε∞, with that spectrum's dispersion.", "check_against_measurements": {"summary": "Against measurements on dense films and bulk glasses of oxides and oxynitrides, this method's mean error, and its root-mean-square error in a change, were: density 1% low and 5% (45 cases); Young's modulus 18% low and 21% (29 cases); index 1% high and 3% (34 cases); dielectric constant κ 3% low and 37% (76 cases); Tauc gap 13% low and 23% (31 cases, and 1 with no value). Over amorphous materials of all sorts, they were 1% high and 2% for 50 bond lengths, and 1% high and 13% for 53 coordination numbers. No formation energy or thermal conductivity was compared. Those cases had ε∞ from VASP's finite field at one k-point, so the index and κ with our DFT code's ε∞ haven't been compared with measurements.", "properties": {"density": {"bar": "met", "least_change_taken_as_resolved": "12%"}, "Young's modulus": {"bar": "missed, with an error in a change of 21% (23% among films), against a bar of 11% and 64% for predicting no change", "least_change_taken_as_resolved": "26%"}, "refractive index": {"bar": "missed, with an error in a change of 4.1% among films, against a bar of 3.5% and 19% for predicting no change", "least_change_taken_as_resolved": "7%"}, "dielectric constant κ": {"bar": "missed, with an error in a change of 37% (45% among films), against a bar of 15% and 90% for predicting no change", "least_change_taken_as_resolved": "57%"}, "mean bond length": {"bar": "missed, with an error in a change of 2.7% among films, against a bar of 2% and 22% for predicting no change", "least_change_taken_as_resolved": "4%"}, "mean coordination number": {"bar": "missed, with an error in a change of 13% (15% among films), against a bar of 10% and 69% for predicting no change", "least_change_taken_as_resolved": "17%"}}}, "density_g_per_cm3": {"mean": 6.709, "standard_error": 0.045, "cells": 6}, "youngs_modulus_gpa": {"mean": 111.094, "standard_error": 4.187, "cells": 6}, "refractive_index": {"mean": 2.18, "standard_error": 0.004, "cells": 4}, "static_dielectric_constant": {"mean": 16.928, "standard_error": 0.258, "cells": 4}, "mean_coordination": {"mean": 5.506, "standard_error": 0.049, "cells": 6}, "mean_bond_length_angstrom": {"mean": 2.121, "standard_error": 0.006, "cells": 6}, "formation_energy_ev_per_atom": {"mean": -1.793, "standard_error": 0.004, "cells": 6}, "reuss_lower_bound_on_youngs_modulus_gpa": 101.013, "neighbours": {"Ga": {"O": {"number": 4.56, "median_distance_angstrom": 1.891}}, "In": {"O": {"number": 5.754, "median_distance_angstrom": 2.164}}, "O": {"Ga": {"number": 0.311, "median_distance_angstrom": 1.891}, "In": {"number": 2.814, "median_distance_angstrom": 2.164}, "Sn": {"number": 0.301, "median_distance_angstrom": 2.06}, "Zn": {"number": 0.26, "median_distance_angstrom": 1.996}}, "Sn": {"O": {"number": 5.789, "median_distance_angstrom": 2.06}}, "Zn": {"O": {"number": 4.318, "median_distance_angstrom": 1.996}}}, "notes_on_the_results": {"remarks": ["1 of the 6 melts showed Bragg peaks at first, and ended amorphous only when cooled again, faster.", "HSE06's highest filled and lowest empty levels at Γ, which may be a defect's, lie 2.20, 2.03, 2.29, 2.16 eV apart in the cells. It puts the six levels on each side of the gap 1.10 eV further apart, on average, than r²SCAN does.", "No Tauc gap is given, since the fitted line ends below the cells' lowest transitions.", "The cells' own indices are 2.184, 2.174, 2.173, 2.190, and those cells' mean density is 6.672 g/cm³."]}, "run_times": ["r²SCAN response to a field in our DFT code, 4 runs (102 to 103 atoms): 33 to 35 s each on one H100."]}